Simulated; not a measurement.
{"formula": "Ti3GeC2", "space_group": "P6_3/mmc", "property": "optical response and colour of a metal", "method": {"name": "r²SCAN", "program": "dft", "known_error": "In our tests on 21 metals, its reflectance near 633 nm missed the measured one by 4 percentage points in the median, but by 19 to 28 in copper, TiN and AuAl₂, and in an earlier test by 38 in VN."}, "notes": ["The spectrum is that of independent particles, without local fields or spin–orbit coupling. The free electrons' damping isn't calculated, but taken as 0.1 eV. The transitions between bands are smeared by 0.1 eV, and their lifetimes, which would smooth peaks and dips, are left out.", "A reflectance is a flat surface's at normal incidence, and the colour is that of its mirror reflection in daylight. They and ε are means over polarisations. The film is free-standing and has that mean ε, and the sunlight is AM1.5G. The sphere is far smaller than the wavelength, and a value for a range is a mean over photon energy.", "The lowest plasmon is taken as the first energy at which ε₁ rises through zero with an ε₂ under 2, or under 5 if that zero is sharp. The strongest peak of energy loss can lie far higher. Over 8 eV ε₁ often grazes zero, so the plasmon can be many eV wide, and another zero could have counted. Its energy hasn't been tested against measurement."], "structure": {"cell": {"a": 3.09, "c": 17.803}, "sites": [["Ti", "2a", 0, 0, 0], ["Ti", "4f", "1/3", "2/3", 0.1328], ["Ge", "2b", 0, 0, 0.25], ["C", "4f", "1/3", "2/3", 0.572]], "relaxed_in": "r²SCAN", "starting_structure": "a calculated one from the Materials Project"}, "values": {"unscreened_plasma_energy_of_free_electrons_eV": 4.21, "least_unscreened_plasma_energy_over_polarisations_eV": 3.82, "polarisation_of_plasmon_and_onset": "across c", "lowest_plasmon_eV": 18.11, "interband_onset_eV": null, "reflectance_percent": {"450 nm": 47, "550 nm": 50, "633 nm": 51, "650 nm": 52}, "permittivity_at_633_nm": {"ε1": 3.9, "ε2": 20}, "interband_ε2": {"0.5 eV": 33, "0.75 eV": 22, "1 eV": 27, "1.25 eV": 29, "1.5 eV": 26, "2 eV": 19, "3 eV": 15, "5 eV": 12}, "colour_CIELAB": {"L*": 76, "a*": -1, "b*": 3, "C*": 3}, "sunlight_absorbed_by_an_opaque_piece_percent": 46, "daylight_through_a_10_nm_film_percent": 24, "width_of_hyperbolic_range_eV": 0.0, "absorption_of_a_small_sphere_in_water_um2_per_um3": {"400 to 700 nm": 13, "700 to 1350 nm": 4.8}, "mean_interband_ε2_from_800_to_2500_nm": 27}, "ground_state": {"method": "r²SCAN", "program": "dft", "energy_above_hull_meV_per_atom": 0, "magnetic_order": "none"}, "notes_on_the_results": {"notes": ["The free electrons' plasma energy is 4.21 eV (4.4 across c and 3.8 along c). The plasmon is given for light polarised across c, where the crystal conducts best. That polarisation's ε₁ first rises through zero at 0.81 eV, but with an ε₂ of 28 that is too damped to count as a plasmon. The lowest zero that is sharp, or has little loss, is the plasmon at 18.11 eV.", "Up to 8 eV, the mean ε₂ of the transitions between bands has local peaks of 29 at 1.2 eV and 8.1 at 7.6 eV. For light polarised across c, the ε₂ of the transitions between bands is already over 1 at 0.3 eV, the lowest energy that is looked at, so no onset is given. A clear window, in which it stays under 1 just above the plasmon, is looked for only where the plasmon lies under 5 eV.", "The absorption of a small sphere of it in water has no strong, clear peak between 0.5 and 5 eV, but rises to 44 μm² per μm³ by 5 eV. The sphere's plasmon needs ε₁ near −3.5 and a small ε₂.", "From 3.96 eV to 4.99 eV, ε₁ is negative for one polarisation and positive for another, and that is the widest of several such stretches. But to count as hyperbolic it has to be larger in size than ε₂ in both, and no such range is 0.05 eV wide. Within that stretch it comes nearest at 4.83 eV, where ε is −1.6 + 12i across c and 1.9 + 15i along c."]}, "run_times": {"this_property": ["r²SCAN single point with independent-particle optics (12 atoms, 588 k-points, 78 empty bands): 13 min on 4 vCPUs (AMD EPYC)."]}}